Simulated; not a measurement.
{"pair": "He–Se", "atomic_numbers": [2, 34], "series": ["Short-range repulsion between He and another atom", "Short-range repulsion between Se and another atom"], "about": "The energy of two neutral atoms as they're pushed together, over that of the separate atoms in the same method. It sets how an ion scatters and slows in plasma etching, sputtering and implantation. Each value is that of the lowest electronic state found with the nuclei at rest. A real collision can be too fast to stay in that state, and can eject electrons, and in a solid the neighbours change the last few eV.", "method": "All-electron calculations in PySCF, spin-unrestricted, with scalar relativity (spin-free X2C), Gaussian nuclei, density fitting and no spin–orbit coupling. The basis is Dyall's uncontracted all-electron triple-zeta one, to which we added even-tempered diffuse functions, and d and f functions in its gaps. It has no counterpoise correction. Of the functionals, r²SCAN is the main one, and only ωB97M-V has a term for dispersion.", "search": "At each distance r²SCAN searched the spins and the numbers of filled σ, π, δ and φ orbitals, in the like double-zeta basis, with real orbitals and the symmetry C2v. It moved one electron at a time, tried the neighbouring distances' configurations and orbitals, and tried opposite spins on the two atoms. The other methods ranked up to twelve of its configurations within 2 eV of its lowest, in that basis. Its own lowest few and each of theirs were then run in the triple-zeta basis, where each method gives its lowest. They all start from r²SCAN's orbitals, so they can miss a state that it puts higher or lacks, as where Hartree–Fock would part the two spins further, or slide into another of the same symmetry. No solution's stability was tested, so one may be a saddle point, and too high. For each free atom, up to eight within 2 eV were run in every method. A d-block atom was also run from every high-spin filling of its s and d orbitals, and of their hybrids. Under about 100 eV, Hartree–Fock then made a like search of its own for the pair, and gives the lower of its two results. MP2 and CCSD(T) weren't run on that search's states.", "correlated_methods": "CCSD(T) is unrestricted MP2 in the triple-zeta basis, plus the difference between CCSD(T) and MP2 in the double-zeta one, without its highest empty orbitals. For the pair it's the lowest over the configurations that are lowest in r²SCAN, ωB97M-V or MP2. A run with an amplitude over 0.6 has broken down, and isn't counted, for the pair or for an atom. CCSD(T) also needs the same Hartree–Fock determinant in both bases. So under 100 eV it isn't given where a jump in the difference between their MP2 correlation energies suggests otherwise, as at about 0.2% of points. MP2 and CCSD(T) correlate all 36 electrons.", "formulas": "ZBL, Kr–C and Molière aren't calculations of this pair. They're the general screened Coulomb formulas that simulators of sputtering and implantation use, with the last two on Firsov's screening length, as in SDTrimSP's manual (Mutzke et al., report IPP 2019-02).", "numerical_checks": "A sample of 89 pairs was searched again, about twice as widely. Atoms with open d shells are the hardest to search, and there is one such atom in 39 of those pairs, and two in 14. Of the sample's 1845 distances, the second search was over 0.05 eV lower at 5 (at worst by 0.08 eV, for Mg–La at 2.2 Å, or 4% of its energy of 2.11 eV), and the first at 4 (at worst by 0.12 eV, for Br–Zr at 2 Å, or 7.1% of its energy of -1.67 eV). At 24 test geometries of 12 pairs, a much finer grid, exact integrals on the same density, and dropping fewer nearly dependent functions each moved r²SCAN's repulsion by at most 0.004 eV, and at most 0.7%.", "lab_check": "This sort of pair hasn't been checked against measurements, which we have only for pairs of noble gases. Pairs of noble gases missed our check against 26 curves of 14 pairs, which were fitted to the scattering of fast beams between 1954 and 1974, and mostly come from one review (Leonas, Sov. Phys. Usp. 15, 266 (1973)). At the middles of those curves, from 0.4 to 78 eV, r²SCAN's closest approach is off by a mean 5.4% (the mark was 5%, the signed mean is +3.7% and the worst 13%), CCSD(T)'s by 5.4% and the ZBL formula's by 9.7%. In its changes between pairs, of a mean 0.61 Å, r²SCAN is off by 21% (the mark was a third), with the right sign in 219 of the 222 over 0.1 Å.", "free_atoms_in_r²SCAN": {"He": {"spin": 0, "highest_filled_level_eV": -16.54}, "Se": {"spin": 2, "highest_filled_level_eV": -5.98}}, "energies_eV": [{"distance_Å": 0.07, "r²SCAN": 8232.9, "LDA": 8232.2, "PBE0": 8232.7, "ωB97M-V": 8233.2, "Hartree–Fock": 8233.9, "MP2": 8232.3, "CCSD(T)": 8232.4, "ZBL": 8444.8, "Kr–C": 8531.3, "Molière": 8119.8}, {"distance_Å": 0.1, "r²SCAN": 4823.3, "LDA": 4821.9, "PBE0": 4823.0, "ωB97M-V": 4823.4, "Hartree–Fock": 4824.3, "MP2": 4822.7, "CCSD(T)": 4822.8, "ZBL": 4961.8, "Kr–C": 4994.9, "Molière": 4768.7}, {"distance_Å": 0.125, "r²SCAN": 3360.8, "LDA": 3359.2, "PBE0": 3360.4, "ωB97M-V": 3360.9, "Hartree–Fock": 3361.8, "MP2": 3360.3, "CCSD(T)": 3360.3, "ZBL": 3468.5, "Kr–C": 3484.2, "Molière": 3332.9}, {"distance_Å": 0.15, "r²SCAN": 2443.2, "LDA": 2441.7, "PBE0": 2442.9, "ωB97M-V": 2443.3, "Hartree–Fock": 2444.1, "MP2": 2442.7, "CCSD(T)": 2442.7, "ZBL": 2544.2, "Kr–C": 2554.4, "Molière": 2447.0}, {"distance_Å": 0.2, "r²SCAN": 1395.0, "LDA": 1394.0, "PBE0": 1394.9, "ωB97M-V": 1395.1, "Hartree–Fock": 1395.6, "MP2": 1394.4, "CCSD(T)": 1394.4, "ZBL": 1502.3, "Kr–C": 1514.3, "Molière": 1456.4}, {"distance_Å": 0.25, "r²SCAN": 861.4, "LDA": 860.5, "PBE0": 861.3, "ωB97M-V": 861.5, "Hartree–Fock": 861.9, "MP2": 860.8, "CCSD(T)": 860.8, "ZBL": 961.3, "Kr–C": 977.6, "Molière": 948.7}, {"distance_Å": 0.3, "r²SCAN": 568.9, "LDA": 567.8, "PBE0": 568.8, "ωB97M-V": 569.0, "Hartree–Fock": 569.6, "MP2": 568.3, "CCSD(T)": 568.4, "ZBL": 648.8, "Kr–C": 667.0, "Molière": 657.5}, {"distance_Å": 0.35, "r²SCAN": 397.5, "LDA": 396.2, "PBE0": 397.5, "ωB97M-V": 397.7, "Hartree–Fock": 398.7, "MP2": 397.1, "CCSD(T)": 397.3, "ZBL": 455.1, "Kr–C": 473.1, "Molière": 476.7}, {"distance_Å": 0.4, "r²SCAN": 289.9, "LDA": 288.3, "PBE0": 289.9, "ωB97M-V": 290.2, "Hartree–Fock": 291.6, "MP2": 289.6, "CCSD(T)": 289.9, "ZBL": 329.1, "Kr–C": 345.5, "Molière": 357.4}, {"distance_Å": 0.45, "r²SCAN": 217.2, "LDA": 215.4, "PBE0": 217.2, "ωB97M-V": 217.5, "Hartree–Fock": 219.4, "MP2": 217.0, "CCSD(T)": 217.4, "ZBL": 243.8, "Kr–C": 258.0, "Molière": 274.9}, {"distance_Å": 0.5, "r²SCAN": 164.8, "LDA": 163.0, "PBE0": 164.9, "ωB97M-V": 165.2, "Hartree–Fock": 167.2, "MP2": 164.8, "CCSD(T)": 165.2, "ZBL": 184.3, "Kr–C": 196.3, "Molière": 215.6}, {"distance_Å": 0.6, "r²SCAN": 95.87, "LDA": 94.28, "PBE0": 95.98, "ωB97M-V": 96.11, "Hartree–Fock": 98.04, "MP2": 95.77, "CCSD(T)": 96.13, "ZBL": 110.5, "Kr–C": 118.7, "Molière": 138.4}, {"distance_Å": 0.7, "r²SCAN": 55.97, "LDA": 54.6, "PBE0": 56.03, "ωB97M-V": 56.09, "Hartree–Fock": 57.67, "MP2": 55.81, "CCSD(T)": 56.07, "ZBL": 69.73, "Kr–C": 75.21, "Molière": 92.34}, {"distance_Å": 0.8, "r²SCAN": 32.91, "LDA": 31.69, "PBE0": 32.93, "ωB97M-V": 32.95, "Hartree–Fock": 34.29, "MP2": 32.73, "CCSD(T)": 32.93, "ZBL": 45.69, "Kr–C": 49.41, "Molière": 63.24}, {"distance_Å": 0.9, "r²SCAN": 19.6, "LDA": 18.46, "PBE0": 19.58, "ωB97M-V": 19.59, "Hartree–Fock": 20.78, "MP2": 19.44, "CCSD(T)": 19.59, "ZBL": 30.82, "Kr–C": 33.41, "Molière": 44.12}, {"distance_Å": 1.0, "r²SCAN": 11.92, "LDA": 10.83, "PBE0": 11.86, "ωB97M-V": 11.86, "Hartree–Fock": 12.98, "MP2": 11.78, "CCSD(T)": 11.88, "ZBL": 21.28, "Kr–C": 23.13, "Molière": 31.2}, {"distance_Å": 1.1, "r²SCAN": 7.492, "LDA": 6.426, "PBE0": 7.401, "ωB97M-V": 7.389, "Hartree–Fock": 8.47, "MP2": 7.386, "CCSD(T)": 7.444, "ZBL": 14.98, "Kr–C": 16.32, "Molière": 22.3}, {"distance_Å": 1.2, "r²SCAN": 4.939, "LDA": 3.904, "PBE0": 4.823, "ωB97M-V": 4.796, "Hartree–Fock": 5.859, "MP2": 4.866, "CCSD(T)": 4.883, "ZBL": 10.71, "Kr–C": 11.69, "Molière": 16.08}, {"distance_Å": 1.3, "r²SCAN": 3.474, "LDA": 2.471, "PBE0": 3.338, "ωB97M-V": 3.29, "Hartree–Fock": 4.342, "MP2": 3.425, "CCSD(T)": 3.405, "ZBL": 7.772, "Kr–C": 8.486, "Molière": 11.68}, {"distance_Å": 1.4, "r²SCAN": 2.638, "LDA": 1.674, "PBE0": 2.487, "ωB97M-V": 2.416, "Hartree–Fock": 3.452, "MP2": 2.603, "CCSD(T)": 2.548, "ZBL": 5.708, "Kr–C": 6.222, "Molière": 8.532}, {"distance_Å": 1.5, "r²SCAN": 2.168, "LDA": 1.249, "PBE0": 2.007, "ωB97M-V": 1.91, "Hartree–Fock": 2.923, "MP2": 2.135, "CCSD(T)": 2.049, "ZBL": 4.24, "Kr–C": 4.6, "Molière": 6.266}, {"distance_Å": 1.6, "r²SCAN": 1.912, "LDA": 1.04, "PBE0": 1.743, "ωB97M-V": 1.621, "Hartree–Fock": 2.603, "MP2": 1.871, "CCSD(T)": 1.754, "ZBL": 3.182, "Kr–C": 3.426, "Molière": 4.622}, {"distance_Å": 1.8, "r²SCAN": 1.392, "LDA": 0.949, "PBE0": 1.348, "ωB97M-V": 1.376, "Hartree–Fock": 1.683, "MP2": 1.454, "CCSD(T)": 1.458, "ZBL": 1.844, "Kr–C": 1.932, "Molière": 2.543}, {"distance_Å": 2.0, "r²SCAN": 0.734, "LDA": 0.47, "PBE0": 0.701, "ωB97M-V": 0.722, "Hartree–Fock": 0.919, "MP2": 0.763, "CCSD(T)": 0.765, "ZBL": 1.105, "Kr–C": 1.108, "Molière": 1.417}, {"distance_Å": 2.2, "r²SCAN": 0.382, "LDA": 0.194, "PBE0": 0.358, "ωB97M-V": 0.364, "Hartree–Fock": 0.494, "MP2": 0.39, "CCSD(T)": 0.391, "ZBL": 0.683, "Kr–C": 0.644, "Molière": 0.798}, {"distance_Å": 2.4, "r²SCAN": 0.196, "LDA": 0.064, "PBE0": 0.178, "ωB97M-V": 0.177, "Hartree–Fock": 0.262, "MP2": 0.193, "CCSD(T)": 0.193, "ZBL": 0.433, "Kr–C": 0.378, "Molière": 0.453}, {"distance_Å": 2.6, "r²SCAN": 0.099, "LDA": 0.007, "PBE0": 0.085, "ωB97M-V": 0.083, "Hartree–Fock": 0.137, "MP2": 0.091, "CCSD(T)": 0.09, "ZBL": 0.28, "Kr–C": 0.223, "Molière": 0.259}, {"distance_Å": 2.8, "r²SCAN": 0.049, "LDA": -0.014, "PBE0": 0.038, "ωB97M-V": 0.037, "Hartree–Fock": 0.071, "MP2": 0.039, "CCSD(T)": 0.039, "ZBL": 0.185, "Kr–C": 0.133, "Molière": 0.149}], "closest_approach": {"about": "The turning point of a head-on collision with that energy in the centre-of-mass frame, by interpolating each method's energies.", "values": [{"energy_eV": 1, "distance_Å": {"r²SCAN": 1.911, "LDA": 1.681, "PBE0": 1.902, "ωB97M-V": 1.912, "Hartree–Fock": 1.973, "MP2": 1.924, "CCSD(T)": 1.926, "ZBL": 2.041, "Kr–C": 2.037, "Molière": 2.121}, "formulas'_errors_in_%_of_r²SCAN's_distance": {"ZBL": 6.8, "Kr–C": 6.6, "Molière": 11.0}, "of_the_methods_but_Hartree–Fock": {"spread_in_%_of_r²SCAN's_distance": 12.9, "against_ZBL": "all stop the atoms closer together"}}, {"energy_eV": 3, "distance_Å": {"r²SCAN": 1.35, "LDA": 1.256, "PBE0": 1.333, "ωB97M-V": 1.328, "Hartree–Fock": 1.482, "MP2": 1.345, "CCSD(T)": 1.341, "ZBL": 1.621, "Kr–C": 1.646, "Molière": 1.744}, "formulas'_errors_in_%_of_r²SCAN's_distance": {"ZBL": 20.1, "Kr–C": 21.9, "Molière": 29.2}, "of_the_methods_but_Hartree–Fock": {"spread_in_%_of_r²SCAN's_distance": 6.9, "against_ZBL": "all stop the atoms closer together"}}, {"energy_eV": 10, "distance_Å": {"r²SCAN": 1.037, "LDA": 1.015, "PBE0": 1.035, "ωB97M-V": 1.035, "Hartree–Fock": 1.06, "MP2": 1.034, "CCSD(T)": 1.036, "ZBL": 1.221, "Kr–C": 1.248, "Molière": 1.349}, "formulas'_errors_in_%_of_r²SCAN's_distance": {"ZBL": 17.8, "Kr–C": 20.4, "Molière": 30.1}, "of_the_methods_but_Hartree–Fock": {"spread_in_%_of_r²SCAN's_distance": 2.1, "against_ZBL": "all stop the atoms closer together"}}, {"energy_eV": 30, "distance_Å": {"r²SCAN": 0.818, "LDA": 0.81, "PBE0": 0.818, "ωB97M-V": 0.818, "Hartree–Fock": 0.826, "MP2": 0.817, "CCSD(T)": 0.818, "ZBL": 0.907, "Kr–C": 0.929, "Molière": 1.012}, "formulas'_errors_in_%_of_r²SCAN's_distance": {"ZBL": 10.9, "Kr–C": 13.6, "Molière": 23.7}, "of_the_methods_but_Hartree–Fock": {"spread_in_%_of_r²SCAN's_distance": 1.0, "against_ZBL": "all stop the atoms closer together"}}, {"energy_eV": 100, "distance_Å": {"r²SCAN": 0.592, "LDA": 0.589, "PBE0": 0.592, "ωB97M-V": 0.593, "Hartree–Fock": 0.596, "MP2": 0.592, "CCSD(T)": 0.593, "ZBL": 0.621, "Kr–C": 0.637, "Molière": 0.68}, "formulas'_errors_in_%_of_r²SCAN's_distance": {"ZBL": 4.9, "Kr–C": 7.5, "Molière": 14.8}, "of_the_methods_but_Hartree–Fock": {"spread_in_%_of_r²SCAN's_distance": 0.6, "against_ZBL": "all stop the atoms closer together"}}, {"energy_eV": 300, "distance_Å": {"r²SCAN": 0.3943, "LDA": 0.3935, "PBE0": 0.3943, "ωB97M-V": 0.3945, "Hartree–Fock": 0.3952, "MP2": 0.3942, "CCSD(T)": 0.3943, "ZBL": 0.415, "Kr–C": 0.4237, "Molière": 0.4329}, "formulas'_errors_in_%_of_r²SCAN's_distance": {"ZBL": 5.2, "Kr–C": 7.5, "Molière": 9.8}, "of_the_methods_but_Hartree–Fock": {"spread_in_%_of_r²SCAN's_distance": 0.3, "against_ZBL": "all stop the atoms closer together"}}, {"energy_eV": 1000, "distance_Å": {"r²SCAN": 0.2337, "LDA": 0.2336, "PBE0": 0.2337, "ωB97M-V": 0.2337, "Hartree–Fock": 0.2337, "MP2": 0.2336, "CCSD(T)": 0.2336, "ZBL": 0.2453, "Kr–C": 0.2472, "Molière": 0.2434}, "formulas'_errors_in_%_of_r²SCAN's_distance": {"ZBL": 5.0, "Kr–C": 5.8, "Molière": 4.1}, "of_the_methods_but_Hartree–Fock": {"spread_in_%_of_r²SCAN's_distance": 0.0, "against_ZBL": "all stop the atoms closer together"}}, {"energy_eV": 3000, "distance_Å": {"r²SCAN": 0.1336, "LDA": 0.1336, "PBE0": 0.1336, "ωB97M-V": 0.1336, "Hartree–Fock": 0.1336, "MP2": 0.1336, "CCSD(T)": 0.1336, "ZBL": 0.1363, "Kr–C": 0.1366, "Molière": 0.1331}, "formulas'_errors_in_%_of_r²SCAN's_distance": {"ZBL": 2.0, "Kr–C": 2.3, "Molière": -0.4}, "of_the_methods_but_Hartree–Fock": {"spread_in_%_of_r²SCAN's_distance": 0.0, "against_ZBL": "all stop the atoms closer together"}}]}, "momentum_transfer_cross_section": {"about": "The classical scattering integral of 1 − cos θ over the impact area, at that energy in the centre-of-mass frame, by our own quadrature. A calculated curve counts only where it's positive, so the pair's attraction is left out. The nuclear stopping is the energy that the moving atom loses to one at rest, integrated over the impact area, and so is that area times half its loss in a head-on collision. It's for the elements' mean masses, and leaves out electronic stopping.", "values": [{"energy_eV": 100, "area_Å²": {"r²SCAN": 1.37, "LDA": 1.35, "PBE0": 1.37, "ωB97M-V": 1.37, "Hartree–Fock": 1.38, "MP2": 1.36, "CCSD(T)": 1.37, "ZBL": 1.57, "Kr–C": 1.64, "Molière": 1.92}, "formulas'_errors_in_%_of_r²SCAN's_area": {"ZBL": 14.6, "Kr–C": 20.4, "Molière": 40.8}, "nuclear_stopping": {"He on Se": {"energy_in_the_laboratory_eV": 105, "eV_Å²": {"r²SCAN": 13.2, "ZBL": 15.1}}, "Se on He": {"energy_in_the_laboratory_eV": 2073, "eV_Å²": {"r²SCAN": 260.0, "ZBL": 298.0}}}}, {"energy_eV": 300, "area_Å²": {"r²SCAN": 0.676, "LDA": 0.673, "PBE0": 0.677, "ωB97M-V": 0.678, "Hartree–Fock": 0.682, "MP2": 0.676, "CCSD(T)": 0.677, "ZBL": 0.737, "Kr–C": 0.773, "Molière": 0.846}, "formulas'_errors_in_%_of_r²SCAN's_area": {"ZBL": 9.0, "Kr–C": 14.3, "Molière": 25.1}, "nuclear_stopping": {"He on Se": {"energy_in_the_laboratory_eV": 315, "eV_Å²": {"r²SCAN": 19.6, "ZBL": 21.3}}, "Se on He": {"energy_in_the_laboratory_eV": 6219, "eV_Å²": {"r²SCAN": 386.0, "ZBL": 421.0}}}}, {"energy_eV": 1000, "area_Å²": {"r²SCAN": 0.253, "LDA": 0.252, "PBE0": 0.253, "ωB97M-V": 0.253, "Hartree–Fock": 0.253, "MP2": 0.253, "CCSD(T)": 0.253, "ZBL": 0.281, "Kr–C": 0.289, "Molière": 0.29}, "formulas'_errors_in_%_of_r²SCAN's_area": {"ZBL": 11.0, "Kr–C": 14.3, "Molière": 14.7}, "nuclear_stopping": {"He on Se": {"energy_in_the_laboratory_eV": 1051, "eV_Å²": {"r²SCAN": 24.4, "ZBL": 27.1}}, "Se on He": {"energy_in_the_laboratory_eV": 20730, "eV_Å²": {"r²SCAN": 481.0, "ZBL": 534.0}}}}, {"energy_eV": 3000, "area_Å²": {"r²SCAN": 0.0912, "LDA": 0.0912, "PBE0": 0.0912, "ωB97M-V": 0.0912, "Hartree–Fock": 0.0912, "MP2": 0.0912, "CCSD(T)": 0.0912, "ZBL": 0.0977, "Kr–C": 0.0987, "Molière": 0.0951}, "formulas'_errors_in_%_of_r²SCAN's_area": {"ZBL": 7.1, "Kr–C": 8.2, "Molière": 4.3}, "nuclear_stopping": {"He on Se": {"energy_in_the_laboratory_eV": 3152, "eV_Å²": {"r²SCAN": 26.4, "ZBL": 28.3}}, "Se on He": {"energy_in_the_laboratory_eV": 62190, "eV_Å²": {"r²SCAN": 521.0, "ZBL": 558.0}}}}]}, "electronic_states": {"about": "In r²SCAN. The screening is the energy as a share of the bare nuclei's repulsion. The spin is the excess of electrons with one spin over those with the other, or 2S. Where S² is well over S(S + 1), the determinant mixes several spin states, and its spin needn't be the true ground state's. Other methods' spins are given where their lowest configuration's differs. A dipole is positive if the second atom's end is. The next configuration's energy is over the lowest's, and is given only where one that was run lies within 1 eV. It has to differ in its numbers of σ, π, δ or φ electrons, or of doubly filled orbitals.", "values": [{"distance_Å": 0.07, "screening": 0.589, "electrons": "16 σ, 16 π, 4 δ", "spin": 0, "S²": 0.0, "highest_filled_level_eV": -9.3, "dipole_D": -0.44, "starts_tried": 4}, {"distance_Å": 0.1, "screening": 0.493, "electrons": "16 σ, 16 π, 4 δ", "spin": 0, "S²": 0.0, "highest_filled_level_eV": -9.23, "dipole_D": -0.29, "starts_tried": 5}, {"distance_Å": 0.125, "screening": 0.429, "electrons": "16 σ, 16 π, 4 δ", "spin": 0, "S²": 0.0, "highest_filled_level_eV": -9.13, "dipole_D": -0.2, "starts_tried": 5}, {"distance_Å": 0.15, "screening": 0.374, "electrons": "16 σ, 16 π, 4 δ", "spin": 0, "S²": 0.0, "highest_filled_level_eV": -9.01, "dipole_D": -0.19, "starts_tried": 5}, {"distance_Å": 0.2, "screening": 0.285, "electrons": "16 σ, 16 π, 4 δ", "spin": 0, "S²": 0.0, "highest_filled_level_eV": -8.85, "dipole_D": -0.28, "starts_tried": 5}, {"distance_Å": 0.25, "screening": 0.22, "electrons": "16 σ, 16 π, 4 δ", "spin": 0, "S²": 0.0, "highest_filled_level_eV": -8.79, "dipole_D": -0.39, "starts_tried": 5}, {"distance_Å": 0.3, "screening": 0.174, "electrons": "16 σ, 16 π, 4 δ", "spin": 0, "S²": 0.0, "highest_filled_level_eV": -8.76, "dipole_D": -0.51, "starts_tried": 5}, {"distance_Å": 0.35, "screening": 0.142, "electrons": "16 σ, 16 π, 4 δ", "spin": 0, "S²": 0.0, "highest_filled_level_eV": -8.67, "dipole_D": -0.65, "starts_tried": 5}, {"distance_Å": 0.4, "screening": 0.118, "electrons": "16 σ, 16 π, 4 δ", "spin": 0, "S²": 0.0, "highest_filled_level_eV": -8.5, "dipole_D": -0.82, "starts_tried": 5}, {"distance_Å": 0.45, "screening": 0.0998, "electrons": "16 σ, 16 π, 4 δ", "spin": 0, "S²": 0.0, "highest_filled_level_eV": -8.27, "dipole_D": -1.01, "starts_tried": 5}, {"distance_Å": 0.5, "screening": 0.0842, "electrons": "16 σ, 16 π, 4 δ", "spin": 0, "S²": 0.0, "highest_filled_level_eV": -8.02, "dipole_D": -1.17, "starts_tried": 5}, {"distance_Å": 0.6, "screening": 0.0587, "electrons": "16 σ, 16 π, 4 δ", "spin": 0, "S²": 0.0, "highest_filled_level_eV": -7.6, "dipole_D": -1.32, "starts_tried": 5}, {"distance_Å": 0.7, "screening": 0.04, "electrons": "16 σ, 16 π, 4 δ", "spin": 0, "S²": 0.0, "highest_filled_level_eV": -7.33, "dipole_D": -1.34, "starts_tried": 5}, {"distance_Å": 0.8, "screening": 0.0269, "electrons": "16 σ, 16 π, 4 δ", "spin": 0, "S²": 0.0, "highest_filled_level_eV": -7.13, "dipole_D": -1.34, "starts_tried": 5}, {"distance_Å": 0.9, "screening": 0.018, "electrons": "16 σ, 16 π, 4 δ", "spin": 0, "S²": 0.0, "highest_filled_level_eV": -6.96, "dipole_D": -1.33, "starts_tried": 5}, {"distance_Å": 1.0, "screening": 0.0122, "electrons": "16 σ, 16 π, 4 δ", "spin": 0, "S²": 0.0, "highest_filled_level_eV": -6.8, "dipole_D": -1.31, "starts_tried": 5}, {"distance_Å": 1.1, "screening": 0.00842, "electrons": "16 σ, 16 π, 4 δ", "spin": 0, "S²": 0.0, "highest_filled_level_eV": -6.66, "dipole_D": -1.27, "starts_tried": 5}, {"distance_Å": 1.2, "screening": 0.00605, "electrons": "16 σ, 16 π, 4 δ", "spin": 0, "S²": 0.0, "highest_filled_level_eV": -6.55, "dipole_D": -1.23, "starts_tried": 5}, {"distance_Å": 1.3, "screening": 0.00461, "electrons": "16 σ, 16 π, 4 δ", "spin": 0, "S²": 0.0, "highest_filled_level_eV": -6.46, "dipole_D": -1.16, "starts_tried": 5}, {"distance_Å": 1.4, "screening": 0.00377, "electrons": "16 σ, 16 π, 4 δ", "spin": 0, "S²": 0.0, "highest_filled_level_eV": -6.39, "dipole_D": -1.08, "starts_tried": 7}, {"distance_Å": 1.5, "screening": 0.00332, "electrons": "16 σ, 16 π, 4 δ", "spin": 0, "S²": 0.0, "highest_filled_level_eV": -6.35, "dipole_D": -0.99, "starts_tried": 7}, {"distance_Å": 1.6, "screening": 0.00312, "electrons": "16 σ, 16 π, 4 δ", "spin": 0, "S²": 0.0, "highest_filled_level_eV": -6.33, "dipole_D": -0.89, "next_configuration_eV": 0.7, "starts_tried": 8}, {"distance_Å": 1.8, "screening": 0.00256, "electrons": "17 σ, 15 π, 4 δ", "spin": 2, "S²": 2.01, "highest_filled_level_eV": -5.85, "dipole_D": -0.96, "spin_in_other_methods": {"LDA": 0, "ωB97M-V": 0}, "next_configuration_eV": 0.32, "starts_tried": 10}, {"distance_Å": 2.0, "screening": 0.0015, "electrons": "17 σ, 15 π, 4 δ", "spin": 2, "S²": 2.01, "highest_filled_level_eV": -5.86, "dipole_D": -0.66, "next_configuration_eV": 0.86, "starts_tried": 11}, {"distance_Å": 2.2, "screening": 0.000858, "electrons": "17 σ, 15 π, 4 δ", "spin": 2, "S²": 2.01, "highest_filled_level_eV": -5.88, "dipole_D": -0.44, "next_configuration_eV": 0.5, "starts_tried": 11}, {"distance_Å": 2.4, "screening": 0.00048, "electrons": "17 σ, 15 π, 4 δ", "spin": 2, "S²": 2.01, "highest_filled_level_eV": -5.91, "dipole_D": -0.29, "next_configuration_eV": 0.29, "starts_tried": 11}, {"distance_Å": 2.6, "screening": 0.000263, "electrons": "17 σ, 15 π, 4 δ", "spin": 2, "S²": 2.01, "highest_filled_level_eV": -5.93, "dipole_D": -0.19, "next_configuration_eV": 0.16, "starts_tried": 11}, {"distance_Å": 2.8, "screening": 0.000141, "electrons": "17 σ, 15 π, 4 δ", "spin": 2, "S²": 2.01, "highest_filled_level_eV": -5.95, "dipole_D": -0.12, "next_configuration_eV": 0.09, "starts_tried": 11}]}, "convergence_with_the_basis": [{"distance_Å": 0.125, "r²SCAN_eV": {"double_zeta": 3365.1, "triple_zeta": 3360.8, "quadruple_zeta": 3360.2}, "triple_over_quadruple_in_%": 0.0}, {"distance_Å": 0.4, "r²SCAN_eV": {"double_zeta": 291.5, "triple_zeta": 289.9, "quadruple_zeta": 289.4}, "triple_over_quadruple_in_%": 0.2}, {"distance_Å": 0.8, "r²SCAN_eV": {"double_zeta": 33.15, "triple_zeta": 32.91, "quadruple_zeta": 32.87}, "triple_over_quadruple_in_%": 0.1}, {"distance_Å": 1.4, "r²SCAN_eV": {"double_zeta": 2.638, "triple_zeta": 2.638, "quadruple_zeta": 2.633}, "triple_over_quadruple_in_%": 0.2}], "against_VASP": {"about": "How close VASP's PAW files can come. These are other runs than those above: r²SCAN without spin and with Fermi smearing of 0.3 eV, for the pair and its atoms, so that both codes treat spin and occupations alike. The values are free energies. VASP had its PBE-made files, a cubic box of 11 Å and the stated cutoff. Its error is against PySCF with all electrons, and includes those of its frozen cores, its overlapping spheres, its cutoff and its box, and that of PySCF's basis. The box's reached 3.5% in tests with Cs, at 3 eV. VASP's error is given as a percentage only where the all-electron repulsion is over 3 eV. A null is a run that didn't converge or finish, as VASP's may not where its spheres overlap far.", "values": [{"distance_Å": 0.45, "all_electrons_eV": 217.0, "VASP_eV": {"He and Se at 400 eV": 158.1, "He_GW and Se_sv_GW at 900 eV": 342.7}, "error_in_%": {"He and Se at 400 eV": -27.2, "He_GW and Se_sv_GW at 900 eV": 58.0}}, {"distance_Å": 0.5, "all_electrons_eV": 164.6, "VASP_eV": {"He and Se at 400 eV": 122.3, "He_GW and Se_sv_GW at 900 eV": 244.5}, "error_in_%": {"He and Se at 400 eV": -25.7, "He_GW and Se_sv_GW at 900 eV": 48.5}}, {"distance_Å": 0.6, "all_electrons_eV": 95.67, "VASP_eV": {"He and Se at 400 eV": 73.29, "He_GW and Se_sv_GW at 900 eV": 125.6}, "error_in_%": {"He and Se at 400 eV": -23.4, "He_GW and Se_sv_GW at 900 eV": 31.3}}, {"distance_Å": 0.7, "all_electrons_eV": 55.77, "VASP_eV": {"He and Se at 400 eV": 44.11, "He_GW and Se_sv_GW at 900 eV": 65.99}, "error_in_%": {"He and Se at 400 eV": -20.9, "He_GW and Se_sv_GW at 900 eV": 18.3}}, {"distance_Å": 0.8, "all_electrons_eV": 32.71, "VASP_eV": {"He and Se at 400 eV": 26.95, "He_GW and Se_sv_GW at 900 eV": 35.79}, "error_in_%": {"He and Se at 400 eV": -17.6, "He_GW and Se_sv_GW at 900 eV": 9.4}}, {"distance_Å": 0.9, "all_electrons_eV": 19.4, "VASP_eV": {"He and Se at 400 eV": 16.88, "He_GW and Se_sv_GW at 900 eV": 20.17}, "error_in_%": {"He and Se at 400 eV": -13.0, "He_GW and Se_sv_GW at 900 eV": 4.0}}, {"distance_Å": 1.0, "all_electrons_eV": 11.72, "VASP_eV": {"He and Se at 400 eV": 10.86, "He_GW and Se_sv_GW at 900 eV": 11.87}, "error_in_%": {"He and Se at 400 eV": -7.4, "He_GW and Se_sv_GW at 900 eV": 1.3}}, {"distance_Å": 1.1, "all_electrons_eV": 7.294, "VASP_eV": {"He and Se at 400 eV": 7.134, "He_GW and Se_sv_GW at 900 eV": 7.324}, "error_in_%": {"He and Se at 400 eV": -2.2, "He_GW and Se_sv_GW at 900 eV": 0.4}}, {"distance_Å": 1.2, "all_electrons_eV": 4.741, "VASP_eV": {"He and Se at 400 eV": 4.778, "He_GW and Se_sv_GW at 900 eV": 4.754}, "error_in_%": {"He and Se at 400 eV": 0.8, "He_GW and Se_sv_GW at 900 eV": 0.3}}, {"distance_Å": 1.3, "all_electrons_eV": 3.274, "VASP_eV": {"He and Se at 400 eV": 3.312, "He_GW and Se_sv_GW at 900 eV": 3.276}, "error_in_%": {"He and Se at 400 eV": 1.2, "He_GW and Se_sv_GW at 900 eV": 0.1}}, {"distance_Å": 1.4, "all_electrons_eV": 2.432, "VASP_eV": {"He and Se at 400 eV": 2.447, "He_GW and Se_sv_GW at 900 eV": 2.429}}, {"distance_Å": 1.5, "all_electrons_eV": 1.942, "VASP_eV": {"He and Se at 400 eV": 1.949, "He_GW and Se_sv_GW at 900 eV": 1.935}}, {"distance_Å": 1.6, "all_electrons_eV": 1.631, "VASP_eV": {"He and Se at 400 eV": 1.633, "He_GW and Se_sv_GW at 900 eV": 1.625}}]}, "run_times": ["a free atom's levels in PySCF, in r²SCAN and then Hartree–Fock, to choose its frozen core, 2 runs (1 atoms): 2 to 7 s each on 16 vCPUs (AMD EPYC).", "all-electron runs of a free atom in PySCF: a search of its configurations in r²SCAN, and then LDA, PBE0, ωB97M-V, Hartree–Fock, MP2 and CCSD(T), 2 runs (1 atoms): 6 to 234 s each on 16 vCPUs (AMD EPYC).", "all-electron runs of the pair at each distance in PySCF: a search of its configurations in r²SCAN, and then LDA, PBE0, ωB97M-V, Hartree–Fock, MP2 and CCSD(T) (2 atoms): 2,407 s on 16 vCPUs (Intel Xeon).", "a search of the pair's configurations, in all-electron Hartree–Fock in PySCF (2 atoms): 88 s on 16 vCPUs (AMD EPYC).", "all-electron r²SCAN single points without spin in PySCF, of the pair and its atoms (2 atoms): 32 s on 16 vCPUs (AMD EPYC)."]}